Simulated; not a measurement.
{"formula": "Sr3La3Zn2RuO12", "space_group": "Cm", "property": "magnetic ordering temperature, exchange couplings and magnons", "method": {"name": "r²SCAN fit to collinear orders' energies, with a classical Monte Carlo", "program": "The DFT code and UppASD 6.0.2", "known_error": "On insulators in our tests, it came within a quarter of the measured ordering temperature for 8 of 17, and was mostly too high."}, "notes": ["These values belong to the calculated collinear order, which may well not be the real one, and another order would have others.", "The couplings are from the energies of collinear orders, with the relaxed crystal held. 8 runs were made, in cells of up to 42 atoms. The k-meshes have 36 to 45 points.", "The Curie–Weiss temperature is much rougher than an ordering temperature, and can have the wrong sign where couplings compete.", "A coupling's neighbours are the number of such pairs that an atom of its first site has, on average.", "With the same couplings, quantum spins S would have mean-field and Curie–Weiss temperatures (S + 1)/S times as large as these classical ones.", "The remaining notes are on the crystal's structure and ground state.", "r²SCAN can choose the wrong magnetic order, or give one to a crystal that really has none."], "caution": "Some of these results are doubtful; see the notes after them.", "structure": {"cell": {"a": 12.683, "b": 5.532, "c": 10.441, "beta": 127.2}, "sites": [["Sr", "2a", 0, 0, 0], ["Sr", "2a", 0.0498, 0, 0.6666], ["Sr", "2a", 0.3349, 0, 0.6617], ["La", "2a", 0.3743, 0, 0.3084], ["La", "2a", 0.6559, 0, 0.3139], ["La", "2a", 0.7253, 0, 0.0074], ["Zn", "2a", 0.0347, 0, 0.3291], ["Zn", "2a", 0.3624, 0, 0.9933], ["Ru", "2a", 0.6886, 0, 0.6606], ["O", "2a", 0.1939, 0, 0.0086], ["O", "2a", 0.2089, 0, 0.3421], ["O", "2a", 0.5385, 0, 0.6763], ["O", "2a", 0.541, 0, 0.0023], ["O", "2a", 0.8298, 0, 0.3047], ["O", "2a", 0.8376, 0, 0.6429], ["O", "4b", 0.0975, 0.257, 0.4953], ["O", "4b", 0.2731, 0.2547, 0.8226], ["O", "4b", 0.4434, 0.2484, 0.1646]], "relaxed_in": "r²SCAN", "starting_structure": "a calculated one from the Materials Project"}, "values": {"neel_temperature_K": null, "mean_field_temperature_K": 32, "curie_weiss_temperature_K": -36, "model_keeps_the_order": null, "magnon_bandwidth_meV": null, "mean_spins_with_what_they_induce_μB": {"Ru": 3.0}, "chief_couplings": [{"pair": "Ru–Ru", "distance_Å": 5.53, "neighbours": 2, "spins": "opposed", "J_meV": -4.1}, {"pair": "Ru–Ru", "distance_Å": 6.92, "neighbours": 4, "spins": "half opposed", "J_meV": -0.23}, {"pair": "Ru–Ru", "distance_Å": 8.76, "neighbours": 4, "spins": "half opposed", "J_meV": -0.04}]}, "ground_state": {"method": "r²SCAN", "program": "dft", "energy_above_hull_meV_per_atom": 18, "magnetic_order": "antiferromagnetic"}, "notes_on_the_results": {"notes": ["They are fitted to E = −Σ J e·e over pairs of unit vectors, so a positive J favours parallel spins. There are 3 couplings, out to 8.8 Å, which take in those of longer bonds. The fit misses the energies by 0.03 meV per spin, where those energies span 8.8 meV per spin.", "All of one atom's couplings add up to: Ru +8.20 meV. In such a sum each counts as positive where it favours this order. In the model, parallel spins lie 8.7 meV per spin above this order, with the structure held.", "Cooled in UppASD, the model ends in a spiral or canted state, 0.01 meV per spin below this order. That gain is 0.2% of the cooled state's energy. In that state the Ru–Ru pairs at 6.92 Å that are parallel in this order have a mean cosine of +0.02, and the Ru–Ru pairs at 6.92 Å that are opposed in this order have a mean cosine of −0.08. The gain is under twice what the fit misses its own energies by, so it doesn't show which state is really lower.", "In a classical Monte Carlo (UppASD) the cooled state orders at 1.7 K, against 32 K in mean field. Since that state isn't the collinear order that was calculated, only the mean-field figure, which is nearly the same for both, is given as a value. In two directions or three the order has next to no stiffness against a slow twist, since its couplings are weak there, or cancel. The Monte Carlo's figure then rests on what little holds the order together, and on the shape of the sample that was simulated, so it isn't given as a value. Whether and where the real crystal orders would also depend on quantum fluctuations and on the anisotropy, which is left out.", "The remaining notes are on the crystal's structure and ground state.", "Without a U, the gap in r²SCAN of a compound with moments on an open d shell can be several times too narrow.", "The ground state leaves out spin–orbit coupling, which is strong on Ru, and can change or remove the moments, and with them the order and any gap."]}, "run_times": {"this_property": ["r²SCAN single point, 8 runs (42 atoms, spin-polarised): from 33 s (40 k-points) to 72 s (45 k-points) on 16 vCPUs (AMD EPYC), summing to 6.1 min.", "UppASD, classical Heisenberg Monte Carlo temperature scan with the model's ground state and spin waves (2 spins and 10 couplings per cell, supercells of some thousands of spins): 36 s on 16 vCPUs (AMD EPYC).", "Together these used 1.8 vCPU-hours."]}}